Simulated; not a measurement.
{"material": "amorphous Ga₂Hf₂O₇ on Si₃Ge", "family": "amorphous insulators on silicon, germanium and other cubic channels", "design": {"channel": "Si3Ge", "host": "Hf", "guest": "Ga", "share": 0.5, "nitrogen": 0}, "what": "one cell of amorphous Ga₂Hf₂O₇", "formula": "Ga20Hf20O70", "method": "Quenched from the melt with the learned potential PET-MAD, which also gave the vibrations, and relaxed with its cell in r²SCAN (our DFT code). The gap with vibrations is from one snapshot, so its difference from the gap at rest is noisy. A gap is at Γ. It passes over one filled level for every 20 anions, and up to as many empty ones that are spread over fewer than ten atoms. The optical permittivity is from r²SCAN in VASP.", "check_against_measurements": {"summary": "This method failed its check, against internal photoemission from one group on 12 channels and photoemission from seven groups on silicon. Between channels, a change in the insulator's conduction edge over the channel's valence edge was 0.68 eV off (root mean square), where 0.5 was allowed and predicting no change gives 0.70. A change of insulator was 0.69 eV off for electrons, against 0.64, and 0.87 for holes, against 0.92. Without silica, both were about twice as far off as predicting no change. Against internal photoemission, the conduction edges of insulators other than silica lay 0.5 eV too low on silicon, on average, and 0.5 eV too high on germanium. Barriers for holes were 0.7 eV too high on average, and Al₂O₃'s and HfO₂'s on silicon 0.9 to 2.3 eV too high. Nine of the alloy channels weren't compared, SiGe among them. The channel's gap, which the barrier for electrons subtracts, is unchecked, as are the density, the permittivity and the bonds.", "properties": {}}, "caveats": ["By our own rule, a cell is partly crystallised if its cations' strongest Bragg peak is over half a perfect crystal's. Glassy ones have 0.15 to 0.4 of it, and some lie between.", "The hybrid's gaps of these glasses can miss those of real films by about 2 eV either way. Silica's is 9.9 eV against a measured 8.9 (Afanas'ev and Stesmans, 2000)."], "quench_ps": 15.3, "partly_crystallised": false, "density_g_cm3": 7.116, "optical_permittivity_zz": 3.751, "gap_ev": {"r2scan": 4.0, "hse06": 5.095, "dielectric_dependent_pbe0": 6.001, "dielectric_dependent_pbe0_with_vibrations": 5.839}, "cations": {"Ga": {"anions_around": 4.55, "median_bond_angstrom": 1.882}, "Hf": {"anions_around": 6.4, "median_bond_angstrom": 2.108}}, "largest_force_left_ev_angstrom": 0.041, "structure_from_learned_potential": {"lattice_angstrom": [[11.253, 0.0, 0.0], [0.0, 11.253, 0.0], [0.0, 0.0, 11.253]], "sites_fractional": [["Ga", 0.6827, 0.1271, 0.8673], ["O", 0.4868, 0.7454, 0.0314], ["O", 0.5137, 0.0143, 0.3334], ["Hf", 0.781, 0.7346, 0.1852], ["O", 0.4759, 0.5111, 0.9626], ["Hf", 0.2476, 0.721, 0.5794], ["O", 0.8775, 0.6413, 0.4695], ["O", 0.9356, 0.4224, 0.5868], ["Hf", 0.85, 0.4827, 0.0747], ["O", 0.2532, 0.6537, 0.0254], ["O", 0.8617, 0.3722, 0.925], ["O", 0.2106, 0.0075, 0.0931], ["O", 0.0576, 0.05, 0.8089], ["Hf", 0.8403, 0.477, 0.7708], ["O", 0.3566, 0.6469, 0.7538], ["Ga", 0.7806, 0.7316, 0.8694], ["O", 0.476, 0.5492, 0.2291], ["Hf", 0.1652, 0.1704, 0.7593], ["O", 0.1737, 0.848, 0.8925], ["O", 0.3889, 0.8473, 0.6539], ["Hf", 0.2942, 0.8339, 0.0465], ["O", 0.5612, 0.9872, 0.5901], ["O", 0.4542, 0.3863, 0.7297], ["Hf", 0.4186, 0.3406, 0.9039], ["O", 0.132, 0.8095, 0.142], ["Ga", 0.5988, 0.2987, 0.7042], ["O", 0.6996, 0.5712, 0.1287], ["Ga", 0.2792, 0.9099, 0.7789], ["O", 0.2604, 0.4256, 0.2745], ["Hf", 0.6454, 0.8989, 0.3854], ["O", 0.3028, 0.0176, 0.463], ["O", 0.1782, 0.8002, 0.4329], ["Hf", 0.2512, 0.1804, 0.0679], ["Ga", 0.5763, 0.3517, 0.4346], ["Hf", 0.7875, 0.9907, 0.076], ["O", 0.9159, 0.054, 0.2041], ["Ga", 0.4009, 0.0069, 0.587], ["Ga", 0.2757, 0.4829, 0.4303], ["O", 0.5102, 0.8024, 0.4557], ["O", 0.099, 0.5889, 0.2868], ["O", 0.6542, 0.5043, 0.4274], ["O", 0.9577, 0.933, 0.0275], ["Ga", 0.339, 0.5904, 0.9018], ["O", 0.9679, 0.8729, 0.4979], ["O", 0.0875, 0.1319, 0.5737], ["Hf", 0.0684, 0.3823, 0.2639], ["Ga", 0.0455, 0.286, 0.5315], ["O", 0.7193, 0.9061, 0.2195], ["O", 0.0692, 0.66, 0.5906], ["O", 0.1343, 0.9981, 0.3149], ["Ga", 0.4072, 0.3993, 0.2162], ["Ga", 0.9293, 0.2388, 0.9953], ["O", 0.1706, 0.8767, 0.648], ["Ga", 0.4151, 0.5176, 0.6455], ["O", 0.9304, 0.7908, 0.2657], ["O", 0.3078, 0.0657, 0.7097], ["Ga", 0.0884, 0.4955, 0.6457], ["O", 0.748, 0.0602, 0.4246], ["O", 0.5746, 0.2506, 0.8693], ["O", 0.9052, 0.8228, 0.7938], ["O", 0.3365, 0.6423, 0.435], ["Hf", 0.8281, 0.1823, 0.295], ["Hf", 0.0948, 0.6416, 0.1216], ["O", 0.1377, 0.2453, 0.1783], ["O", 0.027, 0.5098, 0.8019], ["O", 0.9697, 0.2672, 0.3787], ["O", 0.5108, 0.2951, 0.2927], ["O", 0.6312, 0.7928, 0.8073], ["Hf", 0.8271, 0.4649, 0.4357], ["Ga", 0.0523, 0.9559, 0.1718], ["O", 0.6323, 0.0028, 0.9617], ["O", 0.712, 0.4062, 0.6819], ["O", 0.4365, 0.445, 0.4759], ["O", 0.1256, 0.4057, 0.4438], ["O", 0.56, 0.2346, 0.5529], ["Hf", 0.0237, 0.7178, 0.3929], ["O", 0.74, 0.3029, 0.4002], ["Ga", 0.5417, 0.6002, 0.086], ["Ga", 0.1045, 0.4178, 0.9137], ["O", 0.0559, 0.4643, 0.0692], ["Ga", 0.0207, 0.9094, 0.8779], ["O", 0.0834, 0.2525, 0.9336], ["Ga", 0.541, 0.1433, 0.2335], ["O", 0.2621, 0.4434, 0.8853], ["O", 0.299, 0.2043, 0.8921], ["O", 0.8245, 0.1245, 0.9515], ["O", 0.3798, 0.3191, 0.0779], ["Hf", 0.8821, 0.7634, 0.6142], ["O", 0.7261, 0.8309, 0.5551], ["O", 0.2492, 0.5257, 0.6011], ["Hf", 0.566, 0.7916, 0.6366], ["O", 0.9214, 0.6478, 0.0861], ["O", 0.6584, 0.7203, 0.3171], ["O", 0.3882, 0.1163, 0.174], ["O", 0.7501, 0.8096, 0.019], ["Hf", 0.1193, 0.9713, 0.4979], ["O", 0.5328, 0.6244, 0.5946], ["O", 0.8941, 0.4811, 0.2727], ["Ga", 0.5508, 0.862, 0.9346], ["O", 0.7148, 0.1521, 0.7101], ["O", 0.7998, 0.6385, 0.7066], ["Ga", 0.6701, 0.1091, 0.5594], ["O", 0.3621, 0.8446, 0.2094], ["O", 0.6925, 0.1405, 0.175], ["O", 0.1248, 0.3273, 0.6821], ["Hf", 0.5185, 0.627, 0.4014], ["O", 0.787, 0.5735, 0.9164], ["O", 0.8934, 0.2994, 0.1465], ["Hf", 0.3201, 0.9897, 0.2837], ["O", 0.3926, 0.9102, 0.9067]]}, "structure_after_r2scan": {"lattice_angstrom": [[10.952, 0.094, -0.153], [0.094, 11.663, 0.109], [-0.153, 0.109, 11.119]], "sites_fractional": [["Ga", 0.6782, 0.1266, 0.8652], ["O", 0.4872, 0.741, 0.0323], ["O", 0.5113, 0.0227, 0.3405], ["Hf", 0.7806, 0.7411, 0.186], ["O", 0.4776, 0.5064, 0.9621], ["Hf", 0.2456, 0.719, 0.5897], ["O", 0.8746, 0.6524, 0.4496], ["O", 0.9291, 0.451, 0.5861], ["Hf", 0.856, 0.4909, 0.0801], ["O", 0.2618, 0.645, 0.0295], ["O", 0.8544, 0.3837, 0.9271], ["O", 0.21, 0.9953, 0.0991], ["O", 0.0719, 0.0456, 0.8258], ["Hf", 0.836, 0.4901, 0.7694], ["O", 0.3418, 0.6369, 0.7452], ["Ga", 0.7825, 0.7388, 0.8713], ["O", 0.471, 0.5464, 0.2256], ["Hf", 0.1659, 0.1646, 0.7582], ["O", 0.1766, 0.8378, 0.899], ["O", 0.3954, 0.8424, 0.6627], ["Hf", 0.2983, 0.8213, 0.0544], ["O", 0.5679, 0.9858, 0.5913], ["O", 0.448, 0.3873, 0.7234], ["Hf", 0.4179, 0.341, 0.9019], ["O", 0.1374, 0.7876, 0.154], ["Ga", 0.598, 0.3005, 0.701], ["O", 0.7037, 0.5783, 0.1316], ["Ga", 0.2814, 0.9074, 0.7869], ["O", 0.2412, 0.4587, 0.2353], ["Hf", 0.6425, 0.9008, 0.3871], ["O", 0.3029, 0.0133, 0.4649], ["O", 0.1814, 0.8067, 0.4414], ["Hf", 0.2518, 0.1638, 0.0579], ["Ga", 0.576, 0.3598, 0.4263], ["Hf", 0.7853, 0.9972, 0.0816], ["O", 0.9132, 0.0593, 0.2032], ["Ga", 0.4035, 0.9958, 0.5931], ["Ga", 0.2551, 0.5052, 0.4076], ["O", 0.5081, 0.8045, 0.4566], ["O", 0.1112, 0.6006, 0.328], ["O", 0.6508, 0.5098, 0.4233], ["O", 0.954, 0.9281, 0.03], ["Ga", 0.3342, 0.584, 0.8975], ["O", 0.9638, 0.8775, 0.5018], ["O", 0.0975, 0.1229, 0.5805], ["Hf", 0.0667, 0.356, 0.2525], ["Ga", 0.077, 0.2691, 0.5176], ["O", 0.7096, 0.9098, 0.2178], ["O", 0.0616, 0.6702, 0.5995], ["O", 0.1294, 0.9891, 0.3169], ["Ga", 0.3962, 0.4032, 0.2053], ["Ga", 0.9195, 0.2469, 0.9922], ["O", 0.1693, 0.8726, 0.6571], ["Ga", 0.4096, 0.5107, 0.6271], ["O", 0.9291, 0.8214, 0.2596], ["O", 0.3106, 0.0566, 0.7152], ["Ga", 0.0863, 0.4883, 0.6474], ["O", 0.7461, 0.0672, 0.425], ["O", 0.5738, 0.2515, 0.8684], ["O", 0.9075, 0.8242, 0.7949], ["O", 0.3333, 0.6489, 0.4353], ["Hf", 0.8247, 0.1813, 0.2997], ["Hf", 0.1214, 0.6184, 0.1485], ["O", 0.1489, 0.23, 0.1758], ["O", 0.0272, 0.5054, 0.801], ["O", 0.9808, 0.2464, 0.3795], ["O", 0.4996, 0.2983, 0.2892], ["O", 0.6273, 0.7946, 0.8112], ["Hf", 0.8294, 0.4794, 0.431], ["Ga", 0.0452, 0.9382, 0.1783], ["O", 0.6316, 0.0041, 0.9576], ["O", 0.7061, 0.4118, 0.6898], ["O", 0.4288, 0.4533, 0.4603], ["O", 0.1541, 0.3732, 0.42], ["O", 0.5604, 0.2435, 0.5458], ["Hf", 0.0215, 0.7381, 0.3891], ["O", 0.7446, 0.3152, 0.3915], ["Ga", 0.5407, 0.598, 0.0849], ["Ga", 0.1019, 0.4129, 0.9177], ["O", 0.0567, 0.462, 0.0709], ["Ga", 0.0242, 0.9065, 0.8841], ["O", 0.078, 0.2546, 0.9296], ["Ga", 0.5357, 0.1493, 0.2382], ["O", 0.2587, 0.4424, 0.8806], ["O", 0.3022, 0.2056, 0.8847], ["O", 0.8231, 0.129, 0.9543], ["O", 0.373, 0.3117, 0.0746], ["Hf", 0.8914, 0.7611, 0.6181], ["O", 0.7293, 0.8301, 0.5501], ["O", 0.2349, 0.5247, 0.5837], ["Hf", 0.574, 0.7805, 0.6345], ["O", 0.9364, 0.6436, 0.1209], ["O", 0.6524, 0.7266, 0.3121], ["O", 0.3901, 0.1079, 0.167], ["O", 0.7436, 0.8119, 0.0197], ["Hf", 0.1205, 0.9674, 0.5022], ["O", 0.5289, 0.6221, 0.5925], ["O", 0.9103, 0.4705, 0.2745], ["Ga", 0.5565, 0.8616, 0.9429], ["O", 0.7125, 0.1575, 0.7086], ["O", 0.7858, 0.6489, 0.7035], ["Ga", 0.6629, 0.1122, 0.5577], ["O", 0.3737, 0.845, 0.2177], ["O", 0.6868, 0.1453, 0.1746], ["O", 0.1202, 0.3214, 0.6715], ["Hf", 0.5137, 0.6325, 0.3957], ["O", 0.8085, 0.589, 0.9212], ["O", 0.8979, 0.2993, 0.1478], ["Hf", 0.3202, 0.9861, 0.2827], ["O", 0.3932, 0.912, 0.9204]]}, "run_times": ["r²SCAN and HSE06 on the channel's crystal in our DFT code (8 atoms): 120 s on 16 vCPUs (Intel Xeon).", "melt, quench and vibrations of the glass with PET-MAD, 6 runs (110 atoms): 1,076 to 1,685 s each on 4 vCPUs (Intel Xeon).", "r²SCAN relaxation of the glass in our DFT code, 6 runs (110 atoms): 216 to 539 s each on 16 vCPUs (AMD EPYC).", "levels of the glass in our DFT code, once with HSE06 and twice with dielectric-dependent PBE0, 6 runs (110 atoms): 463 to 854 s each on 16 vCPUs (AMD EPYC, Intel Xeon).", "melt and quench of the insulator on the channel with PET-MAD, 10 runs (225 atoms): 905 to 1,624 s each on 16 vCPUs (AMD EPYC, Intel Xeon).", "r²SCAN relaxation of the stack in our DFT code, 10 runs (225 atoms): 192 to 429 s each on 16 vCPUs (AMD EPYC, Intel Xeon)."]}